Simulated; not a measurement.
{"formula": "Zn7P10", "space_group": "Fdd2", "property": "point defect", "of": {"defect": "Zn vacancy", "site": ["Zn", "16b", 0.1117, 0.2896, 0.6666]}, "method": {"name": "HSE06 supercell at one k-point, with the atoms held where r²SCAN left them after a search in PBEsol, and corrected for its size", "program": "VASP 6.6.1, with our DFT code for the band gap and the permittivities, and pydefect 0.10.1 for the correction"}, "notes": ["The remaining notes are on the crystal's structure and ground state.", "The gap in r²SCAN is typically 20 to 30% too narrow, by our tests."], "caution": "Some of these results are doubtful; see the notes after them.", "values": {"host_band_gap_eV": 2.12, "stable_charges": [0, -1, -2], "further_charges_may_be_stable": true, "transition_levels": [{"charges": "0/-1", "above_valence_band_eV": null, "below_conduction_band_eV": null}, {"charges": "-1/-2", "above_valence_band_eV": 0.82, "below_conduction_band_eV": 1.29}]}, "structure": {"cell": {"a": 21.507, "b": 26.074, "c": 4.36}, "sites": [["Zn", "8a", 0, 0, 0], ["Zn", "16b", 0.0002, 0.2019, 0.4709], ["Zn", "16b", 0.1117, 0.2896, 0.6666], ["Zn", "16b", 0.1204, 0.4226, 0.2698], ["P", "16b", 0.036, 0.1376, 0.821], ["P", "16b", 0.0416, 0.0611, 0.6375], ["P", "16b", 0.0439, 0.4402, 0.8615], ["P", "16b", 0.0497, 0.3696, 0.5967], ["P", "16b", 0.0798, 0.2482, 0.2149]], "relaxed_in": "r²SCAN", "starting_structure": "a calculated one from the Materials Cloud three-dimensional crystals database, as copied in the data set Massive Atomic Diversity"}, "ground_state": {"method": "r²SCAN", "program": "our DFT code", "energy_above_hull_meV_per_atom": 71, "magnetic_order": "none"}, "notes_on_the_results": {"notes": ["Charges from +2 to −2 were calculated, in a supercell of 102 atoms whose images lie 12.6 Å apart. There, at one mean-value k-point, away from Γ, VASP relaxed 13 defect structures with PBEsol, and then, with r²SCAN, the best at each charge that the defect held. A relaxation stops, often at its first step in the second functional, once it is predicted to gain under 4 meV more in the first or 8 meV in the second, and that gain is counted. One that runs out of steps may have up to 50 meV left. The size correction (after Kumagai and Oba) uses a static permittivity of 18 to 20 by axis. Of three sites it is on the one that is lowest at a charge of 0, by 0.03 and 0.22 eV in PBEsol. Its other charges were started only there, and on another site its levels may differ. Of the four sites that Zn has, only three were calculated.", "VASP then ran HSE06 on three of the defect's structures and on the perfect cell, with the atoms held. Those are the states that were stable in r²SCAN or might become so, and the hybrid hasn't tested any other charge. The valence-band top is the perfect cell's highest level, moved by r²SCAN's step from its k-point to the true top, and the gap of 2.1 eV is HSE06's by our DFT code.", "As the Fermi level rises through the gap, the defect's charge seems to go from 0 to −1, then −2. (0/−1) isn't settled: at a charge of 0, a further hole may well be held like the one before it, but this method can't show by how much. (−1/−2) lies 0.82 eV above the valence-band top and 1.29 eV below the conduction-band bottom. It isn't known whether the defect can turn positive.", "Counting from the valence-band top, the study from r²SCAN's energies, in the same gap, has (0/−1) not settled; (−1/−2) at 0.90 eV.", "At a charge of −1, with one unpaired electron and 69% of the atoms' spin on one P, its 4 nearest P (at first 2.35 to 2.71 Å away) move by up to 0.3 Å outwards and 0.1 Å inwards, and its nearest Zn (at first 2.76 Å away) moves about 0.25 Å inwards. At a charge of −2, its 4 nearest P (at first 2.35 to 2.71 Å away) move by up to 0.1 Å outwards and 0.1 Å inwards, and its nearest Zn (at first 2.76 Å away) moves about 0.3 Å inwards.", "These further numbers aren't settled. By HSE06's own states, at 0, −1 and −2, (0/−1) lies 0.04 eV inside the valence band. The energy of so spread a hole depends on the cell. At its one k-point, the perfect crystal's highest filled level lies 0.10 eV below the valence-band top, and the hole gains up to 0.07 eV by exchange with itself.", "The study in r²SCAN has these doubts, which the hybrid hasn't tested. Two or more of the vacancy's holes can bond the anions around it in many ways, and the search began from few of those. In our tests on cations' vacancies a wider one lowered some states by over 1 eV, and changed the stable charges of 25 of 38, mostly by adding a positive one low in the gap. So at the charges that hold that many holes the energy may be too high, and a stable charge or a level may be missing or wrong. A separate search, for the crystal's doping limits, found this defect lower, with a formation energy at the valence-band top of 2.07 eV at a charge of +1, though perhaps on another site. So a stable charge or a level may be missing or wrong here."], "on_the_method": {"known_error": "This sort of defect wasn't checked systematically, but donors' levels deeper than 0.1 eV were 0.3 eV from measured ones on average, and anion vacancies' 0.5 eV."}}, "run_times": {"this_property": ["Our DFT code, r²SCAN single point (34 atoms, 24 k-points): 27 s on 4 vCPUs (AMD EPYC).", "Our DFT code, HSE06 single point with band energies (34 atoms, 24 k-points, bands at 4 k-points): 5.6 min on 32 vCPUs (AMD EPYC).", "Our DFT code, r²SCAN single point with band energies (34 atoms, 40 k-points, bands at 4 k-points): 17 s on 16 vCPUs (AMD EPYC).", "Our DFT code, r²SCAN DFPT Γ-point phonons, permittivity and Born charges with their ground state (34 atoms, 36 k-points, 243-point k-mesh for the density and further k-points of its own for the field's response): 6.6 min on 16 vCPUs (AMD EPYC).", "pydefect, finite-size charge corrections, 13 runs: 2 to 3 s each on 4 vCPUs, summing to 29 s.", "Its runs, timed or not, include those on the perfect crystal, and the semilocal search for the defect's structures."]}}